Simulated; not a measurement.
{"formula": "NpGeI6", "space_group": "C2/m", "property": "relaxed structure and formation energy", "method": {"name": "r²SCAN+rVV10", "program": "dft", "known_error": "On compounds of Pa to Cm in our tests, with or without rVV10, it missed over 50 measured formation enthalpies by 0.07 to 0.08 eV per atom and 147 volumes by 2.2% on average. Its competing phases and elements may have used any of our builds."}, "notes": ["A learned potential took the relaxation's first steps, and DFT finished it. No distortion of lower symmetry was looked for, except any that an order of spins or orbitals brings, so the crystal may be unstable against one.", "The values with spin–orbit coupling rest on a further run, with no atom moved and the spins started along c. All the others leave it out. With Pa to Cm we haven't tested the coupling's effect on the formation energy against measurement, and it can differ much between functionals and between programs.", "In our tests the cohesive energies of Th to Cm missed by up to 1 eV per atom.", "A label such as I1 counts that element's sites, in the structure's order.", "Our list of phases has no other structure of this formula, so none was compared.", "A partly filled 5f shell has several states in r²SCAN, and a calculation can end in one that is up to 0.1 eV per atom above the lowest, with another gap and another ranking of the magnetic orders.", "The moments on neptunium are the spins alone, without the orbital moment, which opposes the spin and is usually as large or larger. The real moments on neptunium, and their order, may be quite different, or they may vanish.", "Neptunium has no stable isotope, so this crystal is radioactive.", "Its gap is called direct or indirect in the zone of the magnetic cell, which is twice as large as the crystal's primitive cell and folds its bands. r²SCAN puts the filled 5f levels of neptunium too high and the empty ones too low, so the real gap may be much wider than r²SCAN's, as it was by 1.5 to 2 eV in our tests of three dioxides.", "r²SCAN+rVV10 can choose the wrong magnetic order, or give one to a crystal that really has none."], "caution": "Some of these results are doubtful; see the notes after them.", "values": {"formation_energy_eV_per_atom": -0.782, "energy_above_hull_meV_per_atom": 81, "cohesive_energy_eV_per_atom": 2.99, "band_gap_eV": 0.76, "gap_is_direct": false, "least_direct_gap_eV": 0.89, "density_g_per_cm3": 5.48, "volume_Å3_per_atom": 40.54, "magnetic_order": "antiferromagnetic", "kind_of_order_is_decided_in_this_method": true, "net_moment_μB_per_formula_unit": 0.0, "formation_energy_with_spin_orbit_eV_per_atom": -0.77, "band_gap_with_spin_orbit_eV": 0.79, "dimensions_of_bonding": 2, "is_polar": false, "nearest_neighbours_Å": {"Np–I": 2.97, "Ge–I": 2.98}, "neighbours": {"Np": "6 I (2 at 2.97 and 4 at 3.00 Å) [NpI₆ octahedron]", "Ge": "6 I at 2.98 Å [GeI₆ octahedron]", "I1": "1 Np at 2.97 Å and 1 Ge at 2.98 Å", "I2": "1 Ge at 2.98 Å and 1 Np at 3.00 Å"}, "lowest_mixture_of_other_formulas": [{"formula": "NpI3", "space_group": "Cmcm", "share_of_atoms": 0.5, "formation_energy_eV_per_atom": -1.425, "structure_is_from": "the Materials Project"}, {"formula": "GeI4", "space_group": "Pa-3", "share_of_atoms": 0.312, "formation_energy_eV_per_atom": -0.298, "structure_is_from": "the Materials Project"}, {"formula": "GeI2", "space_group": "P-3m1", "share_of_atoms": 0.188, "formation_energy_eV_per_atom": -0.309}], "energy_above_that_mixture_meV_per_atom": 81}, "structure": {"cell": {"a": 7.353, "b": 12.638, "c": 7.348, "beta": 108.21}, "sites": [["Np", "2a", 0, 0, 0], ["Ge", "2d", 0, 0.5, 0.5], ["I", "4i", 0.2504, 0, 0.7515], ["I", "8j", 0.2511, 0.164, 0.2523]], "relaxed_in": "r²SCAN+rVV10", "before_relaxation": {"source": "a calculated one from the Alexandria database", "space_group": "C2/m", "cell": {"a": 7.457, "b": 14.056, "c": 7.447, "beta": 107.72}, "sites": [["Np", "2a", 0, 0, 0], ["Ge", "2d", 0, 0.5, 0.5], ["I", "4i", 0.2496, 0, 0.7541], ["I", "8j", 0.2496, 0.1469, 0.2521]]}}, "notes_on_the_results": {"notes": ["The hull is built from a list of measured and predicted phases of these elements, in the same method. Most of those were relaxed by a learned potential and then loosely by DFT, which in a few left the potential's cell as it was. Where a further search of such a phase's structure and magnetic order ended lower and lowers the hull, that result counts.", "Through its 6 I, Np shares edges with 2 Ge, and corners with 2 Ge. Through its 6 I, Ge shares edges with 2 Np, and corners with 2 Np.", "The strongest bonds, judged by their lengths, form layers, and the shortest contact between those is I–I at 4.24 Å.", "The formation energy is relative to α-Np, diamond Ge and solid I₂.", "Spin–orbit coupling changes the gap by at most a third, and on average narrows the direct gaps by under a third of the least one, so the bands are taken not to be inverted by it. Its band edges weren't searched for again with spin–orbit coupling, so its gap with that may be too wide."]}, "run_times": {"relaxation_and_ground_state": ["The learned potential PET-OMat, first guess at the structure, which DFT may not use (8 atoms): 6 s on 4 vCPUs (AMD EPYC).", "r²SCAN+rVV10 single point, 8 runs (8 atoms, spin-polarised): from 68 s (60 k-points, light settings) to 7.6 min (48 k-points, light settings) on 4 vCPUs (Intel Xeon), summing to 46 min.", "r²SCAN+rVV10 single point, 13 runs (spin-polarised): from 32 s (16 atoms, 18 k-points, light settings) to 11 min (32 atoms, 16 k-points, light settings) on 16 vCPUs (Intel Xeon), summing to 44 min.", "r²SCAN+rVV10 relaxation, 5 runs (spin-polarised): from 1.9 min (8 atoms, 63 k-points, 3 steps) to 7.3 min (8 atoms, 48 k-points, 10 steps) on 16 vCPUs (Intel Xeon), summing to 21 min.", "r²SCAN+rVV10 single point with band energies, 4 runs (16 atoms, spin-polarised): from 1.8 min (24 k-points, bands at 11 k-points) to 5.1 min (75 k-points, bands at 92 k-points) on 16 vCPUs (Intel Xeon), summing to 15 min.", "r²SCAN+rVV10+SOC single point with band energies (16 atoms, 24 k-points, bands at 11 k-points): 24 min on 16 vCPUs (Intel Xeon).", "Together these used 31 vCPU-hours."]}}